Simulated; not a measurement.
{"step": "RhCp(CO)2* → Rh(CO)2* + (Cp)*", "covered_by": "NH*, 14 in the cell, or 7.9 a nm²", "abbreviations": {"Cp": "cyclopentadienyl, C5H5"}, "face": "Rh(211)", "about": "Part of a network of reactions for the thermal atomic layer deposition of Rh on itself. The slab was cut from the crystal at rev-vdW-DF2's lattice (a = 3.811 Å), and is 8.4 Å thick, with its lowest 50% of atoms held. It has (111) terraces three atoms wide, between (100) steps. In rev-vdW-DF2's tests of this slab with Cl, CO and an adatom, a finer k-mesh than the energies' moved an energy of adsorption by up to 0.02 eV (1.3%), a wider cell (where the site was the same) by 0.006 eV (0.4%), and more held layers by 0.03 eV (1.7%), where the percentages are of those energies' mean size. The clean slab has no moment in rev-vdW-DF2, but r²SCAN+rVV10 has a magnetic state that is 2 meV an atom lower, which isn't used.", "method": "Plane-wave PAW DFT in our DFT code. rev-vdW-DF2 made the structures and vibrations, from starts that learned potentials proposed, and r²SCAN+rVV10, optB88-vdW and RPBE are single points on those structures. optB88-vdW is close kin to rev-vdW-DF2, so their agreement shows little. RPBE has no dispersion, so it binds large fragments too weakly, to the slab and to each other. A star marks what is adsorbed. Energies are electronic, with no zero-point energy unless they say so. PET-MAD ran with D3 dispersion. The slab is Rh120, with its lowest 60 atoms held, in a cell of 1.78 nm² by 25 Å, with a dipole correction. Its k-mesh is 2×2 shifted for structures and 2×2 shifted for energies, which are extrapolated from a Gaussian smearing of 0.2 eV. Each energy had a search for lower electronic states. rev-vdW-DF2's also tested for a magnet, and the other methods have spin only where it found one. In a bond or a structure the slab's atoms are marked (s) and the layer's (l), and z is from the slab's highest atom under the layer alone. Atoms count as bonded within 1.22 times the sum of their covalent radii plus 0.1 Å, and hollows of different stacking aren't told apart. Wavenumbers are with the slab held still, so by the reduced mass the stretch of a bond to one of its atoms is too low, by up to about half where that atom is much the lighter. The layer is held still too, so the stretch of a heavy atom's bond to one of its light atoms can be several times too low. The layer's copies are spectators, and whatever the equation names is added to them. Every structure has that same count, which stay whole on the slab but are arranged anew, and its energy is taken against the layer alone, as its own search arranged it, which needn't be the lowest way. What is added can squeeze the spectators into the rest of a small cell, which can cost more than on a wide face at this coverage. Only a metal atom that is added, bare or in a complex, may bond to spectators, and not if one of its ligands is their like. Any other bond to one counts as another species, and so as another step. Whether such a layer would form, or last at a process's temperature, isn't tested here. Each reactant and product is at its lowest found, in a cell of its own with the whole layer. But RhCp(CO)2* was sought by landing the free molecule, so a lower form may lie behind a barrier. A path may pass through such a form, and the values still count from the given one.", "the_layer_alone_in_rev-vdW-DF2": {"copies_by_their_bonds": {"N to 3 Rh": 10, "N to 4 Rh": 4}}, "search": "The learned potential PET-MAD began 32 scans, tried tops in 64 further arrangements of the spectators, and refined the lowest. DFT tried 1 of its lowest paths, and a lower one may exist. Moves between sites, of the spectators too, are taken to be faster than the step.", "known_errors": ["Against 15 barriers of small molecules on Ru, Rh, Ir and NiAl, derived from measurements (three are those of functionals that match molecular beams, one of them RPBE), the mean absolute error was 0.41 eV (46% of the mean size) in rev-vdW-DF2, 0.50 (55%) in r²SCAN+rVV10, 0.35 (39%) in optB88-vdW and 0.16 (18%) in RPBE. On average rev-vdW-DF2 put the 7 from the gas 0.56 eV (77%) too low, the 5 splittings on the surface 0.29 eV (31%) too low and the 3 recombinations 0.28 eV (22%) too high. In rev-vdW-DF2, 29 differences between them of over 0.2 eV (0.87 on average) were 58% off, and 86% had the right sign. So rev-vdW-DF2 missed our pass mark (0.2 eV and 25%, with differences under 50% off and 85% right in sign). RPBE met it. Trends between faces are barely tested. No measured case had a halogen, a precursor or a large ligand, or was on Mo or a silicide.", "In all 26 whole reactions that were checked against tabulated enthalpies (of metal halides, carbonyls and RuO₄), all four methods put the way from the gaseous precursor to the film too far uphill, by a mean 1.6 to 1.9 eV a molecule (47% to 57% of the mean size). Their spread doesn't show this error, and how it's shared among the steps is unknown.", "That check is of clean faces. Among spectators only two values were checked, water's binding among O on Ru and CO's barrier to burning among O on Rh (with 0.44 of a layer, against the measured 0.5), and the mean absolute error was 0.18 eV (20% of the mean size) in rev-vdW-DF2, 0.33 (37%) in r²SCAN+rVV10, 0.18 (21%) in optB88-vdW and 0.27 (30%) in RPBE. These are too few for a pass.", "A lower arrangement may exist. A fragment that is no step's reactant has seldom had such a start.", "Of 161 random states and tops on covered faces, a search twice as long from another seed found one lower by over 0.1 eV for 29 (18%), by 1.12 eV at most, and only a higher one for 25. It found one for 1 of the 2 that had none.", "In 14 random cases with no spin in the narrower cells, VASP's r²SCAN+rVV10 gave the saddles' heights over their two ends within 0.008 eV of this program's on average (1.0% of their mean size), and 0.04 eV at worst."], "outcome": "The top is a saddle that was converged on DFT's forces, with a negative curvature along its mode. DFT relaxations from its two sides gave the structures before and after it. Those could stop at 0.05 eV/Å, so either may be a shelf and no true minimum.", "top_above_the_reactants_eV": {"covered": {"rev-vdW-DF2": 1.04, "r²SCAN+rVV10": 1.25, "optB88-vdW": 0.91, "RPBE": 0.41, "range": "0.84 eV, 93% of their mean size (0.34 eV without RPBE)"}, "clean": {"rev-vdW-DF2": 0.31, "r²SCAN+rVV10": 0.36, "optB88-vdW": 0.23, "RPBE": 0.14}}, "top_above_the_free_molecule_eV": {"covered": {"rev-vdW-DF2": -1.94, "r²SCAN+rVV10": -2.5, "optB88-vdW": -1.94, "RPBE": 0.36, "range": "2.86 eV, 170% of their mean size (0.56 eV without RPBE)", "signs": "differ, but only by RPBE's"}, "clean": {"rev-vdW-DF2": -4.49, "r²SCAN+rVV10": -5.01, "optB88-vdW": -4.41, "RPBE": -2.43}}, "rise_of_the_top_from_the_clean_face_eV": {"rev-vdW-DF2": 2.55, "r²SCAN+rVV10": 2.52, "optB88-vdW": 2.47, "RPBE": 2.79, "range": "0.32 eV, 12% of their mean size (0.08 eV without RPBE)", "signs": "agree"}, "entrance": "PET-MAD pressed the molecule through the layer onto the slab and lifted it off in several ways, and DFT relaxed only the highest point of the lowest one or two, with the height of its centre held and springs that keep its bonds from stretching far, which can raise it. A point whose layer then moved by over 0.8 Å is passed over, so the easiest way in may be lower. It lay 4.3 Å from the slab, and at -0.26 eV against the free molecule in rev-vdW-DF2. So no clear barrier over the gas was seen, but the potential may hide one further in.", "rates": {"about": "By transition-state theory, at kT/h over the highest in free energy of the top and the two sides, with no tunnelling, diffusion or count of equivalent paths. Where two fragments meet, a constant is per site, and is to be multiplied by both coverages. The adsorbate's atoms vibrate harmonically on a rigid slab, with imaginary modes and those under 50 cm⁻¹ raised to that, which understates the entropy of what is loosely bound. They leave out the layer's own vibrations and the entropy of its arrangements. The products apart have no energy here, so no rise to them is counted.", "°C": [200, 300, 400], "forward": {"rev-vdW-DF2_zero_point_change_to_the_top_eV": 0.0, "rev-vdW-DF2_prefactor_over_the_top_at_300_°C_per_s": "7.3e+12", "log10_rate_constant_per_s": {"rev-vdW-DF2": [1.8, 3.7, 5.1], "r²SCAN+rVV10": [-0.4, 1.9, 3.6], "optB88-vdW": [3.2, 4.9, 6.1], "RPBE": [8.4, 9.2, 9.8], "range": [8.8, 7.3, 6.2], "range_without_RPBE": [3.6, 3.0, 2.5]}}, "from_the_gas": {"about": "Of an ideal gas that is trapped at every collision, and then either leaves or takes this step, on 15 sites a nm². It assumes a free way to where the path begins, which may be a ready hole in the layer, so the real chance may be orders of magnitude lower.", "collisions_per_site_and_s_at_10_Pa": [5400.0, 4900.0, 4500.0], "log10_chance_per_collision_if_the_way_in_is_free": {"rev-vdW-DF2": [0.0, 0.0, 0.0], "r²SCAN+rVV10": [0.0, 0.0, 0.0], "optB88-vdW": [0.0, 0.0, 0.0], "RPBE": [-10.2, -9.5, -9.0], "range": [10.2, 9.5, 9.0], "range_without_RPBE": [0.0, 0.0, 0.0]}}}, "in_rev-vdW-DF2": {"apart": {"RhCp(CO)2*": "Rh to 5 Rh; C to 1 Rh (×7)"}, "along_the_path": {"before": {"eV_against_the_top_on_the_structures_mesh": -0.76, "parting_Rh1–C2_Å": 2.27, "bonded": "Rh to 5 Rh; C to 1 Rh (×7)"}, "top": {"eV_against_the_top_on_the_structures_mesh": 0.0, "parting_Rh1–C2_Å": 3.0, "bonded": "Rh to 5 Rh; C to 1 Rh (×7)"}, "after": {"eV_against_the_top_on_the_structures_mesh": -0.09, "parting_Rh1–C2_Å": 3.37, "bonded": "Rh to 5 Rh; C to 1 Rh (×6)"}}, "at_the_top": {"bonds_to_the_slab_Å": {"Rh1–Rh(s)": [2.57, 2.67, 2.69, 2.72, 2.74], "C2–Rh(s)": [2.31], "C4–Rh(s)": [2.14], "C6–Rh(s)": [2.18], "C8–Rh(s)": [2.44], "C10–Rh(s)": [2.11], "C12–Rh(s)": [2.0], "C14–Rh(s)": [1.99]}, "own_bonds_Å": {"C2–C4": 1.48, "C4–C6": 1.44, "C6–C8": 1.46, "C2–C10": 1.44, "C8–C10": 1.43, "Rh1–C12": 1.97, "C12–O13": 1.19, "Rh1–C14": 1.97, "C14–O15": 1.19}, "bader_charge_e": -0.69, "bader_charges_e": {"Rh1": 0.19, "C2": -0.1, "C4": -0.07, "C6": -0.09, "C8": -0.1, "C10": -0.08, "C12": 0.78, "O13": -1.13, "C14": 0.79, "O15": -1.12}, "work_function_eV": {"the_layer_alone": 3.48, "with_it": 3.83}, "wavenumbers_cm-1": "58i 55 75 82 103 131 133 159 209 214 216 268 359 368 385 409 410 473 525 559 571 734 755 768 772 777 844 848 928 966 1005 1026 1053 1223 1275 1298 1346 1372 1718 1739 2980 3068 3082 3099 3107", "to_the_nearest_spectators_Å": ["C8–H(l) 2.24", "O15–H(l) 2.37", "O13–H(l) 2.37"], "structure_Å": "Rh1 0.00 0.00 0.57; C2 2.57 1.02 1.76; H3 1.48 1.15 1.86; C4 3.23 -0.31 1.78; H5 2.68 -1.21 2.05; C6 4.62 -0.06 2.05; H7 5.32 -0.79 2.47; C8 4.78 1.38 2.20; H9 5.71 1.87 2.52; C10 3.51 2.02 2.18; H11 3.27 3.00 2.59; C12 -1.17 1.26 1.53; O13 -1.08 1.97 2.48; C14 -0.48 -1.69 1.46; O15 -0.01 -2.27 2.40; Rh(s) 0.06 -1.42 -1.77; Rh(s) -0.49 1.19 -1.80; Rh(s) 1.99 0.32 -1.03; Rh(s) -2.48 0.86 0.07; Rh(s) -1.89 -1.90 0.08; Rh(s) 3.77 2.05 0.09; Rh(s) 4.31 -0.58 -0.04; H(l) 6.39 1.19 0.65; H(l) 1.08 -3.71 0.87; H(l) -0.39 3.61 0.92"}}, "notes": ["The clean face's top is no saddle."], "doubts": ["Some of these results are doubtful; see the notes after them."], "notes_on_the_results": {"doubts": ["RhCp(CO)2* has a ring that lies on the surface, and holds its Rh by only one carbon, so it's well on the way to splitting.", "RhCp(CO)2* on the clean face is 0.55 eV higher in rev-vdW-DF2 in the lowest pose found with no bond past the usual limit.", "On PET-MAD 20 of 112 starts of RhCp(CO)2* on the clean face broke up, so it may split as it lands. Its state is only the lowest that stayed whole."]}, "run_times": ["a search for a fragment's layers with the learned potential PET-MAD (200 atoms): 6,459 s on 16 vCPUs (Intel Xeon).", "anneals by molecular dynamics, and relaxations with a learned potential, and not DFT (148 atoms): 104 s on one shared H100.", "relaxations with a learned potential, and not DFT (148 atoms): 1 s on one shared H100.", "rev-vdW-DF2 relaxation of a slab in our DFT code, 4 runs (148 atoms): 178 to 219 s each on 16 vCPUs (AMD EPYC).", "rev-vdW-DF2 single point on a slab in our DFT code, with a search for lower electronic states, 3 runs (148 to 163 atoms): 102 to 1,048 s each on 16 vCPUs (AMD EPYC, Intel Xeon).", "a search for a fragment's poses with the learned potential PET-MAD (135 atoms): 2,460 s on 16 vCPUs (AMD EPYC).", "a search for a step's saddles with the learned potential PET-MAD, 2 runs (135 to 163 atoms): 1,423 to 4,930 s each on 16 vCPUs (AMD EPYC, Intel Xeon).", "a search for a fragment's poses among spectators with the learned potential PET-MAD (163 atoms): 1,726 s on 16 vCPUs (AMD EPYC).", "rev-vdW-DF2 search for a saddle and its ends in our DFT code, with the learned potential PET-MAD choosing the steps (163 atoms): 1,962 s on 16 vCPUs (Intel Xeon).", "r²SCAN+rVV10 single point on a slab in our DFT code, with a search for lower electronic states, 2 runs (148 to 163 atoms): 322 to 419 s each on 16 vCPUs (AMD EPYC, Intel Xeon).", "optB88-vdW single point on a slab in our DFT code, with a search for lower electronic states, 2 runs (148 to 163 atoms): 117 to 131 s each on 16 vCPUs (AMD EPYC, Intel Xeon).", "RPBE single point on a slab in our DFT code, with a search for lower electronic states, 2 runs (148 to 163 atoms): 90 to 103 s each on 16 vCPUs (AMD EPYC, Intel Xeon).", "rev-vdW-DF2 force constants of an adsorbate by finite differences in our DFT code, 3 runs (163 atoms): 1,705 to 3,484 s each on 16 vCPUs (AMD EPYC, Intel Xeon)."]}